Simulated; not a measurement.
{"formula": "NbCoPt6", "space_group": "C2/m", "property": "Bader charges", "method": {"name": "r²SCAN, with Bader's analysis of the density", "program": "our DFT code", "known_error": "In our tests on over 100 crystals, our DFT code's and VASP's mean charges of an element differed by 0.01 e in the median, and by about 0.3 e at most, in perchlorates, where our DFT code's match a calculation with all the electrons."}, "notes": ["Sites are numbered by element in the order of the structure's list, and are given only where an element's atoms differ by 0.05 e or more.", "A Bader charge is not an oxidation state: in a salt it's usually smaller, and in an alloy it also counts how the atoms share the space.", "Our own script averages the atoms' charges, and gives any maximum of the density on a bond between two like atoms of a non-metal or metalloid to those atoms.", "Electrons between the atoms, as in an electride, count as an atom's unless the density has a maximum there.", "The values leave out spin–orbit coupling.", "The remaining notes are on the crystal's structure and ground state.", "r²SCAN puts the magnetic metals Cr, Fe and Co too low in energy beside many of their compounds, so one that has been made can seem unstable, most of all where that element is among its competing phases.", "r²SCAN can give a metal moments that are too large, or that the real one lacks, and can choose the wrong order."], "values": {"mean_charges_e": {"Nb": 1.73, "Co": 0.74, "Pt": -0.41}, "charges_of_unlike_sites_e": {"Pt1": -0.47, "Pt2": -0.35, "Pt3": -0.41}, "mean_basin_volumes_Å3": {"Nb": 11.4, "Co": 10.2, "Pt": 16.6}}, "structure": {"cell": {"a": 8.848, "b": 3.898, "c": 7.824, "beta": 116.32}, "sites": [["Nb", "2a", 0, 0, 0], ["Co", "2c", 0, 0, 0.5], ["Pt", "4i", 0.2495, 0, 0.8728], ["Pt", "4i", 0.2517, 0, 0.3779], ["Pt", "4i", 0.499, 0, 0.7503]], "relaxed_in": "r²SCAN", "starting_structure": "a calculated one from the Alexandria database"}, "ground_state": {"method": "r²SCAN", "program": "our DFT code", "energy_above_hull_meV_per_atom": 28, "magnetic_order": "ferromagnetic"}, "run_times": {"this_property": ["Our DFT code, r²SCAN single point with Bader charges (8 atoms, 800 k-points, spin-polarised): 2.8 min on 16 vCPUs (Intel Xeon)."]}}